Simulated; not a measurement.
{"formula": "Ca3CoC4", "space_group": "C2/m", "property": "magnetic ground state among collinear orders", "method": {"name": "r²SCAN", "program": "dft", "known_error": "On metals of V to Ni other than oxides and halides in our tests, it told rightly whether a magnet has a net moment or is an antiferromagnet in 82 of 96, made strong magnets' net moments 14% too large on average, and gave moments to 13 of 22 that have no magnetic order. Its competing phases and elements may have used any of our builds. Put on one zero, their energies agreed within 0.13 meV per atom in nine of ten, but about one magnetic run in fifty ended in another state."}, "notes": ["The moments are spins alone, and a site's is that within a sphere whose radius is about 0.4 of its atom's shortest bond.", "r²SCAN puts the magnetic metals Cr, Fe and Co too low in energy beside many of their compounds, so one that has been made can seem unstable, most of all where that element is among its competing phases.", "Plain r²SCAN's moments in the antiferromagnetic metals that we tested were about right where the measured ones are large, but 1 to 2 μB too high where those are about 2 μB or less. Plain r²SCAN also gives moments, small or large, to many metals that have no magnetic order."], "caution": "Some of these results are doubtful; see the notes after them.", "structure": {"cell": {"a": 15.151, "b": 3.585, "c": 4.651, "beta": 103.85}, "sites": [["Ca", "2a", 0, 0, 0], ["Ca", "4i", 0.1704, 0, 0.7094], ["Co", "2d", 0, 0.5, 0.5], ["C", "4i", 0.3438, 0, 0.8262], ["C", "4i", 0.4051, 0, 0.6716]], "relaxed_in": "r²SCAN", "starting_structure": "a calculated one from the Alexandria database"}, "values": {"magnetic_order": "antiferromagnetic", "kind_of_order_is_decided_in_this_method": true, "net_moment_μB_per_formula_unit": 0.0, "site_moments_μB": {"Co": [0.65, -0.65]}, "list_of_orders": [{"order": "spins opposed in half of the Co–Co pairs at 4.65 Å and none at 7.78 Å", "energy_meV_per_magnetic_atom": -6.9}, {"order": "the ground state's order (spins opposed in all of the Co–Co pairs at 4.65 Å and none at 7.78 Å)", "energy_meV_per_magnetic_atom": -5.6}, {"order": "spins opposed in all of the Co–Co pairs at 4.65 Å and all at 7.78 Å", "energy_meV_per_magnetic_atom": -4.3}, {"order": "spins opposed in all of the Co–Co pairs at 4.65 Å and half at 7.78 Å", "energy_meV_per_magnetic_atom": -4.0}, {"order": "parallel spins", "energy_meV_per_magnetic_atom": 0}]}, "ground_state": {"method": "r²SCAN", "program": "dft", "energy_above_hull_meV_per_atom": 84}, "notes_on_the_results": {"notes": ["By their coarse meshes of k-points, the list's energies can be several meV off.", "Spins are parallel out to 3.59 Å, and opposed in all of the Co–Co pairs at 4.65 Å and in all at 5.87 Å. The spins form alternating (001) layers, 4.5 Å apart.", "This is the lowest state found from 11 collinear starts. The list's distances and energies, per Co, are from rougher runs with fewer k-points, on the structure relaxed from parallel spins. With the full k-points, and relaxed only where that promised a gain, this state lies 5.9 meV per Co below parallel spins. Relaxing this order promised next to no gain, so its structure is the one to which the parallel start relaxed. The order that is lowest in the list ends 0.4 meV per Co above this one. The list leaves out further states, from +1.8 up."]}}